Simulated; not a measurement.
{"formula": "Ba8As5H", "space_group": "I-4", "property": "refractive index and optical absorption", "method": {"name": "r²SCAN+rVV10 by independent particles, moved to HSE06's gap, without excitons, local fields, phonons or spin–orbit coupling", "program": "dft", "known_error": "In our tests on 54 crystals with direct gaps over 1.2 eV, it missed the refractive index measured below the gap by 3% on average, while Abbe numbers were about a quarter too high, and absorption near the edge was often only half the measured."}, "notes": ["The onsets share the error of HSE06's gap. In our tests on 150 semiconductors to which it gave 1 to 4 eV, HSE06 missed the measured gap by 0.3 eV on average, and was up to about 1 eV too narrow in ionic ones.", "Coordinates of k are in the reciprocal axes of the conventional cell.", "The remaining notes are on the crystal's structure and ground state.", "The gap in r²SCAN+rVV10 is typically 20 to 30% too narrow, by our tests."], "caution": "Some of these results are doubtful; see the notes after them.", "structure": {"cell": {"a": 9.857, "c": 9.902}, "sites": [["Ba", "8g", 0.0698, 0.3143, 0.9339], ["Ba", "8g", 0.072, 0.1788, 0.3049], ["As", "2a", 0, 0, 0], ["As", "8g", 0.1278, 0.2469, 0.6224], ["H", "2c", 0, 0.5, 0.25]], "relaxed_in": "r²SCAN+rVV10", "starting_structure": "a calculated one from the Alexandria database"}, "values": {"refractive_index_at_long_wavelengths": 2.85, "electronic_permittivity": 8.13, "refractive_index_at_589_nm": 3.83, "refractive_index_at_589_nm_by_polarisation": {"across c": 3.61, "along c": 4.26}, "birefringence_at_long_wavelengths": 0.119, "birefringence_at_589_nm": 0.642, "abbe_number": null, "onset_of_direct_absorption_at_1_per_μm_eV": 1.85, "onset_above_band_gap_eV": 0.04, "onset_of_direct_absorption_at_10_per_μm_eV": 2.07, "direct_absorption_at_589_nm_per_μm": 12, "efficiency_of_an_ideal_solar_cell_0.5_μm_thick_by_direct_absorption_percent": 25.1}, "ground_state": {"method": "r²SCAN+rVV10", "program": "dft", "energy_above_hull_meV_per_atom": 18, "magnetic_order": "none"}, "notes_on_the_results": {"notes": ["Every transition is moved up by 0.34 eV, which makes the least direct gap 1.85 eV, as in HSE06. The band gap in HSE06 is 1.82 eV, and without phonons nothing is absorbed between the two.", "The transition across r²SCAN+rVV10's least direct gap, at a point near k = (0.03, 0.11, 0.04), is weak: its Kane energy 2|p|²/m is 0.38 eV, as a mean over polarisations (0.40 across c and 0.33 along c). The first transition at that point whose mean Kane energy is 1 eV or more lies 0.55 eV higher.", "Up to 9 eV, the mean ε₂, smoothed by 0.1 eV, has peaks of 9.8 at 2.5 eV and 9.3 at 4.8 eV.", "Light of 589 nm lies above the direct gap, so the index there is the real part of a complex one, which we haven't tested and which can change fast with the wavelength. The mean index doesn't rise from 656 nm to 486, where it is 3.66 and 3.26, so it has no Abbe number.", "Sunlight (AM1.5G) offers 19.2 mA/cm² above the band gap of 1.82 eV, of which a film 500 nm thick on a mirror, with no reflection at its front, absorbs 18.0. With only the radiative loss of a perfect absorber with that gap, a film's efficiency would be 25.1%.", "Spin–orbit coupling, which is left out, narrows the band gap by 0.06 eV, and may move the onsets by as much."]}, "run_times": {"this_property": ["HSE06 single point with band energies (14 atoms, 32 k-points, bands at 3 k-points): 75 s on 16 vCPUs (Intel Xeon).", "r²SCAN+rVV10 single point with independent-particle optics (14 atoms, 32 k-points, 201 bands, k·p interpolation between the k-points): 85 s on 4 vCPUs (Intel Xeon).", "r²SCAN+rVV10 single point with independent-particle optics (14 atoms, 32 k-points, 1 k-point for the optics, 69 empty bands): 64 s on 4 vCPUs (Intel Xeon).", "Together these used 30 vCPU-minutes."]}}